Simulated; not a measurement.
{"material": "amorphous Al₆₇Ge₃₃ oxide", "family": "silicate glasses and oxynitrides", "design": {"base": "Al", "second": "Ge", "second_percent": 33, "third": null, "third_percent": 0, "fourth": null, "fourth_percent": 0, "nitrogen": 0}, "nominal_atomic_percent": {"Al": 25.14, "Ge": 12.38, "O": 62.48}, "method": "One cell of this glass, which learned potentials quenched from the melt and DFT then relaxed. One cell's values scatter about the glass's. Springs kept the hot anions from pairing. So fast a quench leaves more disorder than a real glass has, and the composition may really crystallise or unmix. VASP then calculated the cells in r²SCAN+rVV10 at one k-point, without spin. A cell counts as relaxed if no force is over 0.15 eV/Å. A learned potential proposes how the ions follow a strain or a field, and directions in which it slides are pinned. That can leave one cell's modulus a fifth too high. The moduli are Voigt's averages, an upper bound. Neighbours are counted within 1.32 times the cation's usual distance to its three nearest anions, and their means are over the cations. The mean bond length averages each kind of bond's median. The formation energy is from the elements' crystals and molecules, whose runs had their own cutoff and k-meshes, with no correction. The electrons' responses are plain r²SCAN's. The spectrum is of independent electrons on a finer mesh, with the empty bands raised by HSE06's shift. Tauc's line is fitted where α is 30,000 to 200,000 per cm, and no gap is given where it ends well below the cells' lowest transitions. The index is at 633 nm, from ε∞ in a finite field, with that spectrum's dispersion.", "check_against_measurements": {"summary": "Against measurements on dense films and bulk glasses of oxides and oxynitrides, this method's mean error, and its root-mean-square error in a change, were: density 1% low and 5% (45 cases); Young's modulus 18% low and 21% (29 cases); index 1% high and 3% (34 cases); dielectric constant κ 3% low and 37% (76 cases); Tauc gap 13% low and 23% (31 cases, and 1 with no value). Over amorphous materials of all sorts, they were 1% high and 2% for 50 bond lengths, and 1% high and 13% for 53 coordination numbers. No formation energy or thermal conductivity was compared.", "properties": {"density": {"bar": "met", "least_change_taken_as_resolved": "12%"}, "Young's modulus": {"bar": "missed, with an error in a change of 21% (23% among films), against a bar of 11% and 64% for predicting no change", "least_change_taken_as_resolved": "26%"}, "refractive index": {"bar": "missed, with an error in a change of 4.1% among films, against a bar of 3.5% and 19% for predicting no change", "least_change_taken_as_resolved": "7%"}, "dielectric constant κ": {"bar": "missed, with an error in a change of 37% (45% among films), against a bar of 15% and 90% for predicting no change", "least_change_taken_as_resolved": "45%"}, "Tauc gap": {"bar": "missed, with an error in a change of 23%, against a bar of 9% and 39% for predicting no change", "least_change_taken_as_resolved": "26%"}, "mean bond length": {"bar": "missed, with an error in a change of 2.7% among films, against a bar of 2% and 22% for predicting no change", "least_change_taken_as_resolved": "4%"}, "mean coordination number": {"bar": "missed, with an error in a change of 13% (15% among films), against a bar of 10% and 69% for predicting no change", "least_change_taken_as_resolved": "17%"}}}, "atoms_in_the_cell": {"Al": 26, "Ge": 13, "O": 65}, "density_g_per_cm3": 3.915, "youngs_modulus_gpa": 138.556, "mean_coordination": 4.667, "mean_bond_length_angstrom": 1.817, "formation_energy_ev_per_atom": -2.668, "static_dielectric_constant": 9.774, "refractive_index": 1.75, "tauc_gap_ev": 4.534, "bulk_modulus_gpa": 115.115, "shear_modulus_gpa": 53.316, "electronic_dielectric_constant": 3.007, "hse06_gap_between_levels_at_gamma_ev": 4.801, "failures": [], "structure_from_the_learned_potential": {"cubic_cell_side_angstrom": 10.463, "positions_angstrom": {"Al": [[5.725, 10.059, 9.718], [0.312, 7.261, 0.127], [4.044, 6.792, 5.279], [4.279, 0.547, 1.87], [9.126, 9.746, 3.202], [0.139, 4.379, 0.998], [2.674, 9.597, 0.122], [5.677, 6.211, 2.503], [5.031, 7.303, 0.122], [1.0, 6.172, 7.375], [7.592, 4.616, 0.35], [7.604, 8.003, 1.234], [4.52, 3.654, 0.824], [9.581, 3.742, 8.833], [2.694, 5.904, 1.792], [3.539, 6.941, 8.399], [9.191, 4.406, 3.375], [7.983, 1.558, 0.146], [4.535, 3.41, 3.452], [6.95, 6.391, 5.073], [2.364, 4.015, 9.346], [10.259, 10.214, 0.756], [5.506, 2.65, 8.997], [9.334, 0.382, 8.098], [5.856, 5.68, 7.75], [3.122, 1.453, 8.255]], "Ge": [[9.915, 6.822, 4.621], [1.782, 9.53, 7.542], [8.746, 6.93, 8.941], [7.495, 1.803, 3.499], [6.163, 0.63, 6.814], [1.155, 1.63, 2.277], [7.283, 8.65, 7.326], [5.828, 3.505, 5.989], [1.891, 4.809, 4.506], [1.698, 0.64, 5.055], [6.091, 9.348, 4.074], [0.559, 2.825, 6.733], [2.709, 8.66, 3.414]], "O": [[6.782, 6.268, 1.04], [0.244, 5.34, 3.913], [1.579, 9.431, 4.541], [0.133, 9.836, 7.486], [5.811, 9.465, 8.002], [8.992, 7.277, 0.258], [10.264, 6.95, 6.27], [9.734, 8.251, 3.753], [9.679, 2.18, 7.86], [2.336, 1.418, 3.598], [6.281, 8.622, 0.14], [9.263, 0.49, 9.929], [5.538, 10.39, 2.801], [5.024, 6.203, 9.244], [3.0, 9.687, 2.019], [4.264, 6.854, 1.652], [0.003, 4.475, 7.315], [6.058, 2.592, 4.123], [4.145, 2.305, 1.996], [2.664, 0.346, 6.541], [8.411, 5.185, 9.219], [3.51, 8.082, 9.875], [6.718, 7.958, 2.948], [4.17, 8.375, 4.396], [0.934, 8.878, 0.314], [8.946, 4.716, 1.652], [8.726, 9.388, 1.53], [3.102, 4.672, 0.483], [7.044, 8.128, 5.58], [6.897, 2.222, 6.544], [4.272, 3.724, 5.211], [7.234, 6.879, 7.848], [0.095, 6.787, 8.858], [2.931, 4.608, 3.133], [5.469, 10.343, 5.428], [4.302, 0.089, 0.157], [2.407, 6.089, 5.558], [0.978, 5.963, 1.07], [7.804, 0.078, 4.06], [8.59, 8.677, 8.528], [7.868, 10.427, 7.026], [7.536, 1.694, 1.789], [8.565, 3.11, 10.18], [3.742, 2.698, 9.591], [1.494, 3.361, 5.296], [1.403, 0.888, 0.712], [0.245, 1.332, 5.686], [4.83, 1.371, 7.792], [2.411, 5.527, 8.36], [1.954, 2.706, 7.887], [4.649, 6.752, 6.906], [8.39, 5.877, 4.203], [6.049, 3.715, 10.361], [0.612, 3.873, 9.866], [8.726, 2.911, 4.051], [2.232, 7.871, 7.456], [5.347, 4.469, 2.272], [5.388, 3.945, 7.769], [10.297, 0.457, 2.572], [2.068, 7.139, 3.008], [6.571, 1.171, 9.61], [2.452, 10.391, 8.94], [6.767, 5.043, 6.178], [5.401, 6.149, 4.276], [0.575, 3.254, 2.27]]}}, "structure_relaxed_by_dft": {"cubic_cell_side_angstrom": 10.444, "positions_angstrom": {"Al": [[5.712, 10.042, 9.698], [0.313, 7.246, 0.133], [4.031, 6.777, 5.278], [4.271, 0.545, 1.869], [9.123, 9.732, 3.198], [0.128, 4.366, 1.0], [2.666, 9.588, 0.124], [5.67, 6.205, 2.5], [5.027, 7.287, 0.129], [1.009, 6.166, 7.355], [7.574, 4.612, 0.35], [7.592, 7.991, 1.233], [4.507, 3.647, 0.813], [9.56, 3.742, 8.811], [2.684, 5.89, 1.788], [3.538, 6.926, 8.389], [9.169, 4.395, 3.387], [7.972, 1.559, 0.144], [4.516, 3.405, 3.44], [6.936, 6.384, 5.058], [2.355, 4.005, 9.323], [10.242, 10.195, 0.756], [5.493, 2.644, 8.977], [9.312, 0.377, 8.083], [5.857, 5.67, 7.739], [3.108, 1.448, 8.241]], "Ge": [[9.912, 6.812, 4.611], [1.781, 9.511, 7.521], [8.739, 6.926, 8.916], [7.477, 1.79, 3.503], [6.144, 0.633, 6.801], [1.181, 1.625, 2.268], [7.279, 8.646, 7.304], [5.804, 3.502, 5.976], [1.902, 4.778, 4.507], [1.687, 0.646, 5.048], [6.084, 9.326, 4.07], [0.542, 2.815, 6.721], [2.698, 8.64, 3.414]], "O": [[6.761, 6.257, 1.024], [0.246, 5.309, 3.923], [1.572, 9.407, 4.548], [0.132, 9.82, 7.461], [5.797, 9.451, 7.985], [8.976, 7.261, 0.262], [10.234, 6.949, 6.269], [9.728, 8.225, 3.717], [9.646, 2.175, 7.849], [2.365, 1.408, 3.593], [6.27, 8.611, 0.137], [9.253, 0.496, 9.912], [5.537, 10.374, 2.796], [5.023, 6.19, 9.231], [3.0, 9.661, 2.013], [4.249, 6.847, 1.656], [0.002, 4.477, 7.298], [6.038, 2.595, 4.111], [4.134, 2.301, 1.984], [2.662, 0.363, 6.535], [8.391, 5.179, 9.195], [3.508, 8.07, 9.858], [6.701, 7.931, 2.932], [4.164, 8.357, 4.397], [0.935, 8.861, 0.321], [8.921, 4.705, 1.661], [8.71, 9.377, 1.528], [3.091, 4.669, 0.477], [7.021, 8.123, 5.552], [6.887, 2.223, 6.527], [4.241, 3.726, 5.199], [7.224, 6.879, 7.823], [0.11, 6.776, 8.847], [2.929, 4.592, 3.119], [5.445, 10.337, 5.41], [4.295, 0.101, 0.155], [2.39, 6.077, 5.56], [0.967, 5.948, 1.08], [7.793, 0.063, 4.063], [8.583, 8.68, 8.52], [7.858, 10.414, 7.006], [7.535, 1.684, 1.788], [8.559, 3.112, 10.17], [3.734, 2.697, 9.579], [1.505, 3.328, 5.293], [1.422, 0.881, 0.699], [0.217, 1.322, 5.666], [4.811, 1.376, 7.779], [2.414, 5.513, 8.342], [1.942, 2.702, 7.885], [4.643, 6.739, 6.899], [8.375, 5.868, 4.193], [6.041, 3.701, 10.343], [0.607, 3.875, 9.849], [8.712, 2.895, 4.059], [2.233, 7.848, 7.438], [5.336, 4.465, 2.263], [5.377, 3.942, 7.759], [10.3, 0.452, 2.566], [2.052, 7.115, 3.008], [6.565, 1.17, 9.581], [2.443, 10.369, 8.927], [6.755, 5.038, 6.164], [5.382, 6.135, 4.27], [0.578, 3.244, 2.266]]}}, "run_times": ["melt and quench on the learned potential PET-MAD-S 1.6 (with VASP's single points, to correct its pressure), 6 runs (96 to 104 atoms): 3,376 to 6,080 s each on 4 vCPUs (Intel Xeon).", "r²SCAN+rVV10 relaxation in VASP, 6 runs (96 to 104 atoms): 503 to 1,239 s each on 16 vCPUs (AMD EPYC).", "r²SCAN response to a field in VASP, 4 runs (96 to 104 atoms): 902 to 1,931 s each on 16 vCPUs (AMD EPYC, Intel Xeon).", "r²SCAN+rVV10 force constants in VASP, 4 runs (96 to 104 atoms): 709 to 1,228 s each on 16 vCPUs (AMD EPYC, Intel Xeon).", "r²SCAN+rVV10 elastic constants in VASP, 6 runs (96 to 104 atoms): 1,190 to 2,202 s each on 16 vCPUs (AMD EPYC, Intel Xeon).", "HSE06 levels in VASP, 4 runs (96 to 104 atoms): 183 to 347 s each on 16 vCPUs (AMD EPYC).", "r²SCAN optical spectrum in VASP, 4 runs (96 to 104 atoms): 500 to 898 s each on 16 vCPUs (AMD EPYC, Intel Xeon)."]}